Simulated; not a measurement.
{"formula": "RhIrTe4", "space_group": "P2/m", "property": "electric field gradients and quadrupole couplings", "method": {"name": "r²SCAN+rVV10", "program": "dft", "known_error": "These runs use's own PAW data, which differ from the ground state's."}, "notes": ["The gradients are for atoms at rest. Vzz is the tensor's principal value of largest size. A coupling is the size of eQVzz/h, for the isotope's tabulated quadrupole moment Q (Stone, IAEA, INDC(NDS)-0833, 2021). A site's number counts its element's sites in the structure's order.", "Spin–orbit coupling is left out, which can move the gradients at and beside Ir and Te. In our tests it moved some heavy elements' by next to nothing, and Bi's in Bi₂Se₃ by over half."], "caution": "Some of these results are doubtful; see the notes after them.", "structure": {"cell": {"a": 5.42, "b": 3.93, "c": 6.813, "beta": 90.21}, "sites": [["Rh", "1a", 0, 0, 0], ["Ir", "1f", 0, 0.5, 0.5], ["Te", "2m", 0.254, 0, 0.3345], ["Te", "2n", 0.2519, 0.5, 0.8337]], "relaxed_in": "r²SCAN+rVV10", "starting_structure": "a calculated one from the Alexandria database"}, "values": {"sites": {"Rh": {"Vzz_1e21_V_per_m2": 1.85, "asymmetry": 0.2}, "Ir": {"Vzz_1e21_V_per_m2": 5.38, "asymmetry": 0.15, "Vzz_axis": "at 64° to its shortest bond (to Te)", "isotope": "191Ir", "quadrupole_coupling_size_MHz": 106, "highest_NQR_line_MHz": 53.3}, "Te1": {"Vzz_1e21_V_per_m2": -2.66, "asymmetry": 0.76}, "Te2": {"Vzz_1e21_V_per_m2": 2.08, "asymmetry": 0.22}}}, "ground_state": {"method": "r²SCAN+rVV10", "program": "dft", "energy_above_hull_meV_per_atom": 39, "magnetic_order": "none"}, "notes_on_the_results": {"notes": ["By Löwdin's projections in the DFT code, Ir's d orbitals hold 8.13 electrons, and dxy + dx²−y² − (dxz + dyz)/2 − dz² is 0.00, with z along the axis of Vzz. These counts move charge from anions to cations, so they compare only between sites with like neighbours, and to about 0.03 electron. A positive imbalance makes Vzz more positive, but uneven p orbitals, which aren't counted, often outweigh it.", "The gradient at Ir is less sure than the known error says.", "At Rh, Te1 and Te2, a coarser mesh of k-points may change the gradient by up to a quarter, or by 0.04 × 10²¹ V/m² where it is small."]}, "run_times": {"this_property": ["r²SCAN+rVV10 single point with electric field gradients (6 atoms, 2,640 k-points): 22 s on 16 vCPUs (Intel Xeon).", "r²SCAN+rVV10 single point with electric field gradients on a coarser k-mesh as a check (6 atoms, 1,296 k-points): 80 s on 4 vCPUs (Intel Xeon).", "r²SCAN+rVV10 single point (6 atoms, 630 k-points): 16 s on 16 vCPUs (Intel Xeon).", "Together these used 15 vCPU-minutes."]}}